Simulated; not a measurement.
{"formula": "MgFeSnO4", "space_group": "Imma", "property": "orbital make-up of the electronic states", "method": {"name": "r²SCAN+U (U = 2.5 eV on Fe), with Löwdin's projections of the states", "program": "our DFT code", "known_error": "In our tests on eleven compounds of Cr to Ni, VASP's U, which acts on other orbitals than our DFT code's, gave the d states 1 to 9 points more of the valence edge, in one made the lowest empty state another band's, and moved the d states' centre up by up to 0.4 eV and the anion's p down by up to 0.6 in the five where those were compared, while another choice of orbitals often changes a share by 10 to 60% of itself."}, "notes": ["Our DFT code projects the states on free atoms' orbitals, made orthogonal by Löwdin's method, and our own script averages over energy, so counts and shares are approximate.", "A shell's centre is the mean energy of the middle 80% of its filled states, over all its element's atoms, and its marks are the means around their 10% and 90% points. Its count includes its share of the bonds, so a formally empty shell has one too.", "What a shell has below the lowest energy that is counted, as in the 2s bands of N, O and F, is left out, so its count can be short.", "Energies are from the valence-band top, and states are counted down to −12 eV, or −17 for Sn 5s. A shell may have gaps between its marks, so its centre is a mean and needn't be a level. Weight in a distant band can pull a mark far out, and the centre too.", "The U lowers the filled states of the shell that it acts on and raises the empty ones, so these figures depend on its size.", "The shares of the highest filled and the lowest empty state are means over any states that are degenerate with them. Those within 0.3 eV can differ, since a flatter band nearby can outweigh that state.", "These states are calculated without spin–orbit coupling, which would split Sn 5p.", "The remaining notes are on the crystal's structure and ground state.", "In our tests on oxides, the gap in r²SCAN with a U missed measured ones by 0.5 eV on average, and was about as often too wide as too narrow.", "r²SCAN+U can choose the wrong magnetic order, or give one to a crystal that really has none."], "caution": "Some of these results are doubtful; see the notes after them.", "values": {"filled_shells": {"Fe 3d": {"electrons_per_atom": 6.2, "centre_eV": -3.28, "lower_mark_eV": -5.9, "upper_mark_eV": -0.2}, "Sn 5s": {"electrons_per_atom": 0.6, "centre_eV": -8.12, "lower_mark_eV": -8.6, "upper_mark_eV": -6.3}, "Sn 5p": {"electrons_per_atom": 0.9, "centre_eV": -5.79, "lower_mark_eV": -6.7, "upper_mark_eV": -4.1}, "O 2p": {"electrons_per_atom": 5.2, "centre_eV": -4.23, "lower_mark_eV": -6.7, "upper_mark_eV": -2.4}}, "shares_within_0.3_eV_of_the_valence_band_top_percent": {"Fe 3d": 92, "O 2p": 6, "Sn 5s": 1, "the rest": 1}, "shares_within_0.3_eV_of_the_conduction_band_bottom_percent": {"Sn 5s": 21, "O 2p": 15, "Fe 3d": 4, "Sn 5p": 1, "the rest": 59}, "shares_of_the_highest_filled_state_percent": {"Fe 3d": 91, "O 2p": 8, "the rest": 1}, "shares_of_the_lowest_empty_state_percent": {"Sn 5s": 20, "O 2p": 11, "Fe 3d": 6, "the rest": 63}}, "structure": {"cell": {"a": 6.016, "b": 6.254, "c": 8.827}, "sites": [["Mg", "4e", 0, 0.25, 0.6385], ["Fe", "4c", 0.25, 0.25, 0.25], ["Sn", "4a", 0, 0, 0], ["O", "8h", 0, 0.011, 0.2311], ["O", "8i", 0.2334, 0.25, 0.9997]], "relaxed_in": "r²SCAN+U (U = 2.5 eV on Fe)", "starting_structure": "a calculated one from the Alexandria database"}, "ground_state": {"method": "r²SCAN+U", "program": "our DFT code", "energy_above_hull_meV_per_atom": 20, "magnetic_order": "antiferromagnetic"}, "notes_on_the_results": {"notes": ["The rest of the states lies in shells that aren't named, such as most elements' outer s, or in no orbital, as between the atoms. At the conduction-band bottom it is so large that the named shells are a poor description. Most metals' empty p shells aren't projected on, so their neighbours' counts and shares take in part of that weight.", "The remaining notes are on the crystal's structure and ground state.", "The lowest calculated mixture of competing phases rests on the fitted energy of Fe, with which that metal's compounds are usually off by 0.1 eV for each of its atoms, and seldom by over 0.3. Alloys and other metal-rich compounds of Fe are left out in r²SCAN+U, and one of them might lower the mixture.", "The electrons with a U may settle in several states, and this is the lowest that a search found in this cell."]}, "run_times": {"this_property": ["Our DFT code, r²SCAN+U single point with density of states (28 atoms, 48 k-points, 567-point k-mesh for the density of states, spin-polarised): 62 s on 16 vCPUs (AMD EPYC)."]}}